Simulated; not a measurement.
{"material": "amorphous SiO₂/largely crystalline HfO₂ with an oxide layer of 75% Al and 25% Sn", "family": "dipole layers between amorphous silica and largely crystalline hafnia", "design": {"dopant": "Sn", "codopant": "Al", "share": 75}, "added_cations_1e14_per_cm2": {"Al": 5.44, "Sn": 1.81}, "method": "Learned potentials made this structure. NEP89 quenched the two films, and PET-MAD relaxed them, and then, with every mass set to 25 u, melted the middle of the stack at 5000 K, held it at 3200 K for 4.5 ps, cooled it to 1400 K in 9 ps and then to 100 K, and relaxed it. r²SCAN at 500 eV (PAW, Γ point, dipole correction) then relaxed it for up to 12 steps, towards 0.12 eV/Å. Atoms tagged 0 stayed where the potentials put them, and those tagged 2 moved as one body. The undoped stacks' and crystalline oxides' values were calculated beforehand in the DFT code, with the same PAW files. A threshold shift is the vacuum step of a blank, which is the same stack with a layer of HfO₂, less this stack's.", "check_against_measurements": "This method missed its check: for six elements, differences between mean shifts were 0.32 V off, where 0.25 was allowed and predicting no change gives 0.44. That supports a large change's direction, and not its size. The other quantities are unchecked. Measured with Al alone, in other stacks: +40 mV for each 10¹⁴/cm² (Suarez-Segovia et al., IEEE Electron Device Letters), and +0.12 V for 0.56 nm of its oxide (Zheng et al., IEEE Transactions on Electron Devices, 2022). No measured shift was compared for Sn.", "limits": "There is no silicon channel, gate metal or fixed charge, and the layer was put at the interface by hand. The potentials have no explicit long-range electrostatics. PET-MAD's energies favour large dipoles more than r²SCAN's do, so it probably exaggerates differences between layers. The slab's free faces can set its gap. The melt's height is fixed by an assumed volume for each oxide, which the added thickness mostly repeats.", "note": "This is one small glass. Its step scatters from glass to glass by 0.6 to 1.2 V, depending on the layer, so only the mean of many is a prediction. A state's shares are as the DFT code divides it among the atoms, and another division would give other shares.", "zero_of_the_shifts": "The blank only adds HfO₂ to HfO₂, which should shift nothing, yet its vacuum step lies 0.26 ± 0.05 V from that of the stack with no layer, for an unknown cause. So the zero of these shifts is unsure by about that much, and those from the blank were mostly more negative than the measured ones. This layer's mean shift is negative from the blank and positive from the stack with no layer, so the calculation doesn't show which way it moves a threshold.", "threshold_shift_of_all_cells_V": {"mean": -0.05, "standard_error": 0.076, "cells": 117, "mean_from_the_stack_with_no_layer": 0.253}, "r2SCAN": {"vacuum_step_hafnia_less_silica_eV": -2.106, "slab_gap_eV": 3.459, "highest_filled_state_shares": {"O": 0.94, "Si": 0.01, "Hf": 0.03, "Sn": 0.0, "Al": 0.02}, "lowest_empty_state_shares": {"O": 0.54, "Si": 0.01, "Hf": 0.11, "Sn": 0.33, "Al": 0.01}, "threshold_shift_V": 0.678, "largest_force_left_eV_per_angstrom": 0.086, "dopants": {"Al": {"effective_coordination_number": 4.53, "oxygen_bond_angstrom": 1.833, "share_of_its_oxygens_on_Si": 0.29, "share_of_its_oxygens_on_Hf": 0.71}, "Sn": {"effective_coordination_number": 5.0, "oxygen_bond_angstrom": 2.033, "share_of_its_oxygens_on_Si": 0.18, "share_of_its_oxygens_on_Hf": 0.82}}, "Si_O_Si_bridges": 43, "oxygens_on_one_Si": 10, "O_O_bonds": 0}, "structure_from_the_learned_potentials": {"cell_angstrom": [10.5, 10.5, 29.0], "elements": "O Si Si Si O O O Si O O O Si Si O Si O Si Si Si O Si O O Si O O O Si Si O O O O O Si O O Si O O Si O O O O Si O O Si O O O O Si O Si O O O Si Si O O Si O O O O O O O O O O O O O O O Hf O O O Hf O O O Hf O O Hf O Hf O O O O Hf O O O Hf O O Hf O O Hf Hf Hf O O O Hf O Hf O O O O O Hf Hf Hf Hf O O O Hf Hf O O Hf O O O Hf Hf Hf O Hf O O O O Sn O O Al Al Al O O Sn O O Al Al O O O O Al O O", "tags": "001111000001101110010001101001100011101001111100110101001111100011011110122121111112121212212111211222211221211221212212121221111222122211212221111111111111111111111", "positions_angstrom": [[3.377, 3.662, 6.123], [4.443, 4.417, 7.106], [7.097, 6.459, 9.338], [5.329, 9.412, 15.049], [7.477, 6.847, 12.855], [9.941, 7.527, 12.263], [4.053, 10.207, 8.571], [3.452, 9.07, 7.568], [10.32, 10.194, 5.936], [0.429, 7.787, 7.219], [9.6, 4.135, 7.434], [3.69, 7.279, 11.609], [4.727, 9.878, 10.098], [0.727, 4.237, 5.479], [4.504, 0.639, 12.797], [4.059, 0.321, 11.26], [0.831, 7.118, 11.564], [1.226, 7.245, 8.568], [0.24, 4.218, 8.553], [2.997, 4.295, 13.551], [5.361, 7.169, 7.051], [0.87, 9.965, 8.391], [9.397, 2.346, 5.445], [8.381, 7.64, 11.814], [0.743, 1.298, 10.254], [4.699, 8.564, 6.664], [7.959, 1.157, 11.459], [9.644, 3.925, 5.847], [10.428, 0.563, 9.066], [1.125, 5.567, 11.993], [9.054, 10.34, 9.586], [4.219, 6.012, 6.984], [7.773, 5.666, 8.078], [6.551, 6.678, 6.059], [0.986, 2.809, 10.797], [4.883, 3.692, 11.117], [10.334, 3.672, 9.999], [0.819, 9.331, 6.891], [5.272, 9.869, 13.487], [2.749, 7.837, 8.406], [1.814, 3.294, 6.325], [8.208, 7.236, 10.211], [3.353, 1.077, 13.862], [6.642, 8.4, 15.154], [5.878, 4.855, 13.236], [1.429, 4.391, 13.093], [6.019, 4.172, 6.714], [0.948, 5.666, 8.664], [7.815, 10.295, 10.639], [6.334, 10.171, 9.948], [9.992, 1.498, 7.813], [2.206, 7.876, 11.975], [1.41, 1.772, 5.915], [3.729, 4.331, 10.185], [2.364, 9.515, 6.44], [7.235, 5.285, 6.569], [4.291, 7.024, 13.098], [2.417, 3.447, 10.43], [0.645, 7.624, 10.025], [7.221, 2.024, 12.565], [6.205, 4.443, 11.658], [4.112, 3.984, 8.631], [5.928, 7.349, 8.579], [10.37, 1.303, 6.231], [6.451, 5.498, 10.468], [0.918, 2.98, 12.391], [1.483, 3.366, 7.923], [7.697, 1.765, 14.082], [4.496, 8.372, 10.701], [7.478, 3.501, 11.93], [3.585, 5.907, 10.66], [8.346, 4.826, 5.452], [1.744, 1.43, 19.773], [3.345, 5.449, 21.737], [10.344, 0.198, 21.734], [8.781, 4.013, 19.168], [6.844, 7.976, 21.547], [6.709, 4.411, 17.783], [5.616, 1.805, 12.671], [3.085, 7.981, 19.402], [3.321, 6.655, 17.961], [2.366, 6.162, 15.535], [5.14, 7.08, 19.784], [10.345, 3.975, 23.123], [1.469, 6.819, 19.924], [8.593, 2.682, 23.494], [1.923, 0.264, 16.668], [1.594, 1.312, 22.017], [8.823, 9.279, 18.932], [5.094, 7.934, 23.502], [3.345, 3.974, 23.12], [4.042, 8.561, 15.472], [5.096, 1.311, 22.017], [5.068, 5.835, 15.318], [2.058, 3.154, 16.035], [6.439, 9.91, 18.832], [3.343, 2.723, 21.533], [10.367, 0.159, 16.291], [5.095, 1.627, 19.967], [1.598, 5.122, 23.554], [3.344, 0.196, 21.731], [8.594, 6.567, 22.034], [1.594, 2.681, 23.487], [8.468, 3.338, 16.13], [2.088, 5.057, 17.077], [8.595, 10.378, 23.551], [10.345, 5.451, 21.741], [7.025, 8.108, 19.476], [10.344, 9.231, 23.129], [3.33, 1.62, 15.768], [5.147, 4.282, 19.753], [5.094, 2.68, 23.489], [10.337, 2.727, 21.536], [8.57, 5.066, 17.304], [5.095, 5.12, 23.552], [10.27, 7.858, 19.32], [10.336, 7.978, 21.548], [8.592, 7.935, 23.509], [0.063, 4.451, 17.173], [6.843, 2.724, 21.534], [7.923, 6.046, 15.516], [8.594, 1.314, 22.019], [6.896, 3.102, 19.448], [5.097, 6.563, 22.03], [6.846, 3.974, 23.122], [8.472, 1.504, 19.817], [3.832, 4.212, 17.644], [1.687, 3.98, 19.15], [5.164, 5.664, 18.161], [3.345, 9.23, 23.126], [6.846, 5.45, 21.739], [1.596, 10.377, 23.548], [10.499, 2.858, 19.272], [5.093, 10.376, 23.548], [1.592, 7.935, 23.501], [8.596, 5.122, 23.555], [6.948, 1.916, 15.879], [3.476, 3.024, 19.383], [6.845, 9.229, 23.128], [1.335, 9.169, 18.868], [1.595, 6.564, 22.031], [6.845, 0.196, 21.734], [3.342, 7.974, 21.545], [8.563, 6.86, 19.988], [8.267, 0.424, 16.721], [8.265, 7.896, 16.248], [10.48, 1.355, 14.82], [10.386, 1.699, 17.712], [6.583, 6.291, 14.241], [5.102, 0.537, 18.511], [7.967, 0.358, 18.499], [7.969, 9.191, 11.794], [3.693, 1.572, 17.896], [10.469, 3.153, 15.571], [0.351, 4.57, 14.297], [3.793, 9.789, 18.836], [3.716, 6.992, 14.803], [4.571, 4.305, 14.342], [5.368, 0.291, 15.997], [5.052, 2.886, 15.358], [6.864, 7.101, 17.74], [9.798, 8.89, 15.65], [2.258, 0.22, 18.455], [9.608, 6.911, 17.599], [6.553, 1.743, 17.982]]}, "structure_after_r2SCAN": {"cell_angstrom": [10.5, 10.5, 29.0], "elements": "O Si Si Si O O O Si O O O Si Si O Si O Si Si Si O Si O O Si O O O Si Si O O O O O Si O O Si O O Si O O O O Si O O Si O O O O Si O Si O O O Si Si O O Si O O O O O O O O O O O O O O O Hf O O O Hf O O O Hf O O Hf O Hf O O O O Hf O O O Hf O O Hf O O Hf Hf Hf O O O Hf O Hf O O O O O Hf Hf Hf Hf O O O Hf Hf O O Hf O O O Hf Hf Hf O Hf O O O O Sn O O Al Al Al O O Sn O O Al Al O O O O Al O O", "tags": "001111000001101110010001101001100011101001111100110101001111100011011110122121111112121212212111211222211221211221212212121221111222122211212221111111111111111111111", "positions_angstrom": [[3.377, 3.662, 6.123], [4.443, 4.417, 7.106], [7.119, 6.504, 9.31], [5.005, 9.555, 14.852], [7.294, 7.053, 12.651], [9.882, 7.637, 12.232], [4.053, 10.207, 8.571], [3.452, 9.07, 7.568], [10.32, 10.194, 5.936], [0.429, 7.787, 7.219], [9.6, 4.135, 7.434], [3.661, 7.327, 11.561], [4.718, 9.919, 10.043], [0.727, 4.237, 5.479], [4.347, 0.82, 12.594], [4.013, 0.48, 11.054], [0.762, 7.187, 11.538], [1.226, 7.245, 8.568], [0.24, 4.218, 8.553], [2.81, 4.488, 13.473], [5.361, 7.169, 7.051], [0.87, 9.965, 8.391], [9.397, 2.346, 5.445], [8.339, 7.802, 11.732], [0.722, 1.292, 10.276], [4.699, 8.564, 6.664], [7.816, 1.346, 11.162], [9.644, 3.925, 5.847], [10.428, 0.563, 9.066], [0.975, 5.611, 11.838], [9.05, 10.33, 9.526], [4.219, 6.012, 6.984], [7.773, 5.666, 8.078], [6.551, 6.678, 6.059], [0.962, 2.815, 10.786], [4.871, 3.764, 11.097], [10.309, 3.661, 9.983], [0.819, 9.331, 6.891], [4.968, 9.996, 13.3], [2.749, 7.837, 8.406], [1.814, 3.294, 6.325], [8.201, 7.372, 10.137], [3.128, 1.313, 13.527], [6.282, 8.491, 14.852], [5.722, 5.03, 13.173], [1.236, 4.51, 13.006], [6.019, 4.172, 6.714], [0.948, 5.666, 8.664], [7.79, 10.377, 10.53], [6.322, 10.124, 9.878], [9.992, 1.498, 7.813], [2.175, 7.841, 12.047], [1.41, 1.772, 5.915], [3.7, 4.356, 10.164], [2.364, 9.515, 6.44], [7.235, 5.285, 6.569], [4.345, 7.162, 13.063], [2.398, 3.463, 10.439], [0.655, 7.697, 10.008], [7.16, 2.092, 12.4], [6.162, 4.557, 11.648], [4.112, 3.984, 8.631], [5.928, 7.349, 8.579], [10.37, 1.303, 6.231], [6.46, 5.572, 10.45], [0.839, 3.042, 12.367], [1.483, 3.366, 7.923], [7.673, 1.693, 13.862], [4.426, 8.446, 10.686], [7.428, 3.635, 11.985], [3.557, 5.946, 10.652], [8.346, 4.826, 5.452], [1.407, 1.697, 19.327], [3.02, 5.749, 21.291], [10.018, 0.498, 21.288], [8.409, 4.27, 18.801], [6.518, 8.276, 21.1], [6.362, 4.64, 17.351], [5.558, 1.885, 12.588], [2.78, 8.232, 18.959], [2.953, 6.882, 17.541], [1.937, 6.422, 15.179], [4.813, 7.351, 19.312], [10.019, 4.275, 22.676], [1.155, 7.086, 19.491], [8.267, 2.982, 23.048], [1.634, 0.46, 16.286], [1.269, 1.612, 21.57], [8.528, 9.529, 18.54], [4.768, 8.234, 23.056], [3.02, 4.274, 22.673], [3.706, 8.739, 15.296], [4.77, 1.611, 21.57], [4.719, 6.015, 15.268], [1.664, 3.339, 15.752], [6.14, 10.164, 18.455], [3.017, 3.023, 21.087], [10.084, 0.302, 15.89], [4.785, 1.887, 19.51], [1.273, 5.422, 23.107], [3.019, 0.496, 21.284], [8.269, 6.867, 21.587], [1.268, 2.981, 23.041], [8.114, 3.53, 15.77], [1.679, 5.293, 16.725], [8.269, 10.678, 23.104], [10.02, 5.751, 21.295], [6.695, 8.351, 19.04], [10.018, 9.531, 22.683], [2.941, 1.868, 15.421], [4.795, 4.546, 19.288], [4.769, 2.98, 23.042], [10.011, 3.027, 21.089], [8.219, 5.296, 16.925], [4.769, 5.42, 23.106], [9.962, 8.116, 18.903], [10.01, 8.278, 21.101], [8.266, 8.235, 23.062], [-0.315, 4.594, 16.919], [6.518, 3.024, 21.088], [7.603, 6.246, 15.166], [8.268, 1.614, 21.573], [6.536, 3.368, 19.015], [4.771, 6.863, 21.584], [6.52, 4.274, 22.675], [8.189, 1.763, 19.394], [3.455, 4.453, 17.191], [1.365, 4.256, 18.785], [4.816, 5.916, 17.627], [3.019, 9.53, 22.679], [6.521, 5.75, 21.292], [1.27, 10.677, 23.101], [10.155, 3.142, 18.813], [4.768, 10.676, 23.102], [1.266, 8.235, 23.054], [8.271, 5.422, 23.108], [6.666, 2.045, 15.512], [3.153, 3.293, 18.946], [6.519, 9.529, 22.682], [1.016, 9.436, 18.453], [1.269, 6.864, 21.584], [6.52, 0.496, 21.288], [3.017, 8.274, 21.099], [8.247, 7.122, 19.552], [7.998, 0.57, 16.358], [8.008, 8.082, 15.852], [10.283, 1.493, 14.441], [10.061, 1.944, 17.246], [6.196, 6.663, 13.948], [4.808, 0.768, 18.029], [7.675, 0.591, 18.123], [8.01, 9.38, 11.768], [3.381, 1.817, 17.483], [10.096, 3.247, 15.303], [0.062, 4.726, 14.113], [3.489, 10.043, 18.424], [3.391, 7.172, 14.644], [4.384, 4.495, 14.232], [5.1, 0.409, 15.804], [4.79, 3.012, 15.118], [6.596, 7.323, 17.33], [9.498, 9.067, 15.169], [1.954, 0.467, 18.067], [9.355, 7.128, 17.186], [6.296, 1.966, 17.575]]}, "run_times": ["melt and quench of 2 cells with the learned potential PET-MAD, 64 runs (165 atoms): 2,051 to 6,573 s each on 4 vCPUs (AMD EPYC, Intel Xeon).", "r²SCAN relaxation, 127 runs (165 atoms): 98 to 1,062 s each on 16 vCPUs (AMD EPYC, Intel Xeon).", "HSE06 single point, 3 runs (165 atoms): 389 to 684 s each on 16 vCPUs (AMD EPYC)."]}